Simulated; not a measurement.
{"formula": "YbCuW2O8", "space_group": "P2/c", "property": "surface energy and work function", "of": {"face": "(0 1 1)", "termination": "O (out of CuO), with half a plane of O at 0.13 Å, Cu (out of CuO) at 0.25 Å and W at 0.93 Å beneath it as cut"}, "method": {"name": "r²SCAN on a slab", "program": "dft", "known_error": "In our r²SCAN tests on four faces of Fe and Ni, work functions were 0.25 to 1.0 eV too low, and Fe's mean surface energy matched measurement; other magnets' are untested."}, "notes": ["The slab was started in the crystal's magnetic order, and no other was tried at the face.", "Its f electrons can settle in other orbitals than the crystal's, which isn't checked directly. In our tests that moved a metal's surface energy by about 0.1 J/m², and made an oxide's far too high.", "The surface stress is rough: in our test on one face of a metal, it went from 0.8 to 1.9 N/m with the mesh and the thickness.", "The moments are sizes, for each element's outermost atoms, however deep those lie. Each is within a sphere whose radius is about 0.4 of its atom's shortest bond, so a change in that bond at the face changes the value by that alone.", "The cut isn't flat, but goes round some atoms.", "The cut breaks 7.0 Cu–O (2.01 to 2.08 Å), 7.0 W–O (2.09 to 2.21 Å) and 3.5 Yb–O (2.35 Å) bonds per nm², for the two new faces together.", "The slab is bare and stoichiometric. A learned potential (PET-OMat) chose its cut and starting positions, from which r²SCAN relaxed it. A reconstruction may have been missed, and no other thickness was tried.", "The values leave out spin–orbit coupling.", "The remaining notes are on the crystal's structure and ground state.", "r²SCAN binds trivalent Yb too weakly, by about 0.6 eV for each Yb atom beyond its usual error, and divalent YbCl₂ by 0.4, in our tests against measurement. It also puts Yb's filled 4f levels too high, which narrows the gap of a compound of divalent Yb or closes it.", "r²SCAN can give a metal moments that are too large, or that the real one lacks, and can choose the wrong order."], "caution": "Some of these results are doubtful; see the notes after them.", "values": {"surface_energy_J_per_m2": 0.73, "work_function_eV": 6.25, "tensile_surface_stress_averaged_over_directions_N_per_m": 0.5, "outer_atoms_move_out_from_slab_middle_A": {"O": 0.0}, "moment_within_spheres_of_topmost_atoms_μB": {"Yb": 0.72}, "their_moment_within_spheres_in_the_crystal_μB": {"Yb": 0.68}}, "structure": {"cell": {"a": 4.956, "b": 5.938, "c": 10.873, "beta": 114.53}, "sites": [["Yb", "2e", 0, 0.1738, 0.25], ["Cu", "2f", 0.5, 0.7785, 0.25], ["W", "4g", 0.2391, 0.3246, 0.9868], ["O", "4g", 0.1567, 0.4103, 0.61], ["O", "4g", 0.2169, 0.1326, 0.1084], ["O", "4g", 0.2767, 0.1421, 0.8623], ["O", "4g", 0.345, 0.3898, 0.4033]], "relaxed_in": "r²SCAN", "starting_structure": "a measured one from the Crystallography Open Database", "slab": {"atoms": 72, "thickness_A": 15.3, "surface_cell": {"a": 4.96, "b": 11.55, "gamma": 92.2}}}, "ground_state": {"method": "r²SCAN", "program": "dft", "energy_above_hull_meV_per_atom": 0, "magnetic_order": "ferromagnetic", "kind_of_order_is_decided_in_this_method": false}, "notes_on_the_results": {"notes": ["Relaxing moves Cu atoms by up to 1.0 Å, so the values are of a face that has rearranged, and may no longer end as it was cut.", "Another cut of this face gives 0.84 J/m².", "The remaining notes are on the crystal's structure and ground state.", "The magnetic order is undecided, since the lowest states are too close to rank with confidence.", "The ground state's Fermi level lies about 0.2 eV below a gap of about 1.3 eV, with 2 holes between them for every 24 atoms.", "With an open 4f shell on Yb, the crystal may really have a gap: in our tests r²SCAN left none in NaYbS₂, to which HSE06 gave 2.2 eV."]}, "run_times": {"this_property": ["The learned potential PET-OMat, first guess at the structure, which DFT may not use (24 atoms): 12 s on 4 vCPUs (AMD EPYC).", "The learned potential PET-OMat, screening and relaxations of candidate slabs, 3 runs (at most 96 atoms): from 2.2 min (1 face) to 15 min (14 faces) on 16 vCPUs, summing to 19 min.", "r²SCAN relaxation in a fixed cell, 4 runs (32 k-points, spin-polarised, cell with vacuum): from 3.9 min (48 atoms, 8 steps) to 17 min (96 atoms, 7 steps) on 16 vCPUs (Intel Xeon), summing to 41 min.", "r²SCAN single point, 7 runs (spin-polarised): from 2.7 min (48 atoms, 66 k-points, cell with vacuum) to 13 min (96 atoms, 55 k-points, cell with vacuum) on 16 vCPUs (Intel Xeon), summing to 48 min.", "Together these used 29 vCPU-hours.", "These runs were for 4 cuts of its faces together."]}}